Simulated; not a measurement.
{"formula": "Y4NiAu3", "space_group": "Pmm2", "property": "plasma frequency and Fermi velocity", "method": {"name": "r²SCAN", "program": "The DFT code and BoltzTraP2 26.3.1", "known_error": "In our tests on 28 metals, its plasma frequencies missed the measured ones by 13% in the median and were mostly too high, most of all in the magnets Fe and FeSn, at 1.7 and 2.6 times the measured."}, "notes": ["BoltzTraP2 interpolated the bands from 204 irreducible k-points. The sums over the Fermi surface are at 300 K, without spin–orbit coupling. The plasma frequency is Drude's, unscreened. All electrons are taken to have one mean free path λ, which isn't calculated. Correlations that make electrons heavier are left out."], "structure": {"cell": {"a": 3.764, "b": 4.58, "c": 10.643}, "sites": [["Y", "1a", 0, 0, 0], ["Y", "1b", 0, 0.5, 0.2926], ["Y", "1c", 0.5, 0, 0.5242], ["Y", "1d", 0.5, 0.5, 0.7869], ["Ni", "1a", 0, 0, 0.7304], ["Au", "1b", 0, 0.5, 0.574], ["Au", "1c", 0.5, 0, 0.2399], ["Au", "1d", 0.5, 0.5, 0.0635]], "relaxed_in": "r²SCAN", "starting_structure": "a calculated one from the Alexandria database"}, "values": {"plasma_frequency_eV": 3.82, "rms_fermi_velocity_1e5_m_per_s": 4.5, "resistivity_times_mean_free_path_1e-16_ohm_m2": 16.5, "lowest_plasma_frequency_eV": 2.68, "highest_plasma_frequency_eV": 4.38, "resistivity_times_mean_free_path_along_best_axis_1e-16_ohm_m2": 12.8, "resistivity_times_mean_free_path_along_worst_axis_1e-16_ohm_m2": 30.9}, "ground_state": {"method": "r²SCAN", "program": "dft", "energy_above_hull_meV_per_atom": 13, "magnetic_order": "none"}, "notes_on_the_results": {"notes": ["The plasma frequency is 4.38 eV along b, 4.16 along a and 2.68 along c, with a root mean square of 3.82. On their own k-mesh, these sums have 0.63 states per eV and atom at the Fermi level.", "The resistivity times λ is 12.8 × 10⁻¹⁶ Ω m² along b, 14.0 along a and 30.9 along c, with a harmonic mean of 16.5."]}, "run_times": {"this_property": ["r²SCAN single point with band energies (8 atoms, 252 k-points, bands at 80 k-points): 29 s on 4 vCPUs (AMD EPYC).", "r²SCAN single point with band energies, 2 runs (8 atoms, 252 k-points): 13 s (bands at 204 k-points) and 25 s (bands at 320 k-points) on 16 vCPUs (AMD EPYC).", "BoltzTraP2, band interpolation and Boltzmann transport, 2 runs (8 atoms, 8 bands): 6 s (80 irreducible k-points) and 6 s (204 irreducible k-points) on 4 vCPUs (AMD EPYC).", "Together these used 13 vCPU-minutes."]}}